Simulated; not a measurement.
{"formula": "Y(SeO3)F", "space_group": "P2_1/m", "property": "point defect", "of": {"defect": "C on O's site", "site": ["O", "2e", 0.0777, 0.25, 0.4796]}, "method": {"name": "r²SCAN supercell at one k-point, searched from several starting structures in PBEsol, corrected for its size, and set against HSE06's band edges", "program": "VASP 6.6.1, with our DFT code for the band edges and the permittivity, and pydefect 0.10.1 for the correction", "known_error": "Twenty-four acceptors' levels were 0.26 eV from measured ones on average, and mostly too deep; formation energies were 0.5 eV off for Schottky and Frenkel pairs, nearly all in halides, and a like calculation of neutral oxygen vacancies was 0.8 eV off."}, "notes": ["F₂ and O₂ are taken as no richer than at 1000 K and 1 bar, and all else is at 0 K.", "The remaining notes are on the crystal's structure and ground state.", "A real form can lie above another if it is made at high pressure or temperature. DFT can also misrank two forms, as r²SCAN puts rutile above anatase, and hcp Co above bcc.", "The gap in r²SCAN is typically 20 to 30% too narrow, by our tests."], "caution": "Some of these results are doubtful; see the notes after them.", "structure": {"cell": {"a": 4.387, "b": 7.013, "c": 6.562, "beta": 95.62}, "sites": [["Y", "2e", 0.0397, 0.25, 0.1326], ["Se", "2e", 0.8175, 0.25, 0.6486], ["O", "2e", 0.0777, 0.25, 0.4796], ["O", "4f", 0.0564, 0.574, 0.1806], ["F", "2e", 0.5392, 0.25, 0.1412]], "relaxed_in": "r²SCAN", "starting_structure": "a calculated one from the Materials Project"}, "values": {"host_band_gap_eV": 5.5, "stable_charges": [1, 0, -2], "further_charges_may_be_stable": true, "transition_levels": [{"charges": "+1/0", "above_valence_band_eV": 1.21, "below_conduction_band_eV": 4.29}, {"charges": "0/-2", "above_valence_band_eV": 3.32, "below_conduction_band_eV": 2.18}], "formation_energy_with_fermi_level_at_valence_band_top_eV": {"+1": 5.91, "0": 7.12, "-2": 13.75}, "formation_energy_with_fermi_level_in_mid_gap_eV": 7.12, "growth_for_these_energies": {"favours_the_defect": "most", "chemical_potentials_from_elements_at_0_K_eV": {"C": -1.96, "O": -1.42}, "in_equilibrium_with": ["the phases into which the crystal would decompose, in its place", "elemental Se", "solid YF₃ from the Materials Project", "solid Y₃(SeO₃)₄F (structure by analogy)", "solid Y₃O₂F₅ (structure by analogy)", "solid Y(CO₃)F from our own calculations"]}, "unpaired_electrons": {"+1": 1, "0": 0, "-2": 0}, "capture_of_a_carrier": {"charge_before": 1, "captures": "electron", "zero_phonon_line_eV": 4.29, "relaxation_energy_eV": 1.13, "mean_phonon_energy_meV": 58, "huang_rhys_factor": 19.5, "classical_barrier_to_nonradiative_capture_eV": 2.21, "emission_peak_if_radiative_eV": 3.16, "emission_width_at_300_K_eV": 0.67}}, "ground_state": {"method": "r²SCAN", "program": "our DFT code", "energy_above_hull_meV_per_atom": 11, "magnetic_order": "none"}, "notes_on_the_results": {"notes": ["Charges from +2 to −2 were calculated, in a supercell of 48 atoms whose images lie 9.6 Å apart. There, at one mean-value k-point, away from Γ, VASP relaxed 16 defect structures with PBEsol, and then, with r²SCAN, the best at each charge that the defect held. A relaxation stops, often at its first step in the second functional, once it is predicted to gain under 4 meV more in the first or 8 meV in the second, and that gain is counted. One that runs out of steps may have up to 50 meV left. The size correction (after Kumagai and Oba) uses a static permittivity of 4.9 to 10.1 by axis. Of two sites it is on the one that is lowest at a charge of −2, by 1.78 eV in PBEsol. Its other charges were started only there, and on another site its levels may differ.", "Aligned by the mean electrostatic potential, HSE06's valence-band top lies 0.60 eV below r²SCAN's, and its conduction-band bottom 0.46 eV above r²SCAN's, whose gap is 4.44 eV with the supercell's settings. Unless it is said below, a deep level stays put while those edges move, so its depth changes by that edge's shift.", "The level (0/−2) is where those two charges cross, but the charge −1 may be stable between them, since the search for a trapped hole found only one that has at most a quarter of its orbital on any one atom, and whose depth this method can't give. Such a carrier can still be a small polaron that one atom shares with its neighbours. By r²SCAN or r²SCAN+rVV10, with the self-interaction taken out, most that we examined had over two thirds of their orbital on seven atoms. The charge of 0 may not be stable at all, since the state at a charge of −1 may lie lower.", "At a charge of −2, it has 2 Se at 1.77 to 1.94 Å and 1 Y at 2.54 Å, where O had 1 Se at 1.67 Å and 1 Y at 2.27 Å, and lies 1.0 Å off the site, and 2 O atoms have moved 0.6 to 0.8 Å towards the defect's site. At a charge of 0, it has 2 Se at 1.82 Å and 1 Y at 2.68 Å, where O had 1 Se at 1.67 Å and 1 Y at 2.27 Å, and lies 1.2 Å off the site, and one Se atom has moved 0.8 Å towards the defect's site. At a charge of +1, with one unpaired electron and 70% of the atoms' spin on one C, it has 2 Se at 1.94 Å and 1 Y at 2.72 Å, where O had 1 Se at 1.67 Å and 1 Y at 2.27 Å, and lies 1.1 Å off the site.", "These energies put the crystal 11 meV per atom above its competing phases of other formulas, which is within the functional's error, so it is taken as level with them, which narrows the chemical potentials' range or fixes them.", "At a charge of +1 the defect can capture an electron from the conduction-band bottom, which frees 4.29 eV. The atoms then move, by 2.2 amu^½ Å in mass-weighted distance, and give 1.13 eV to phonons, so the emission peaks at 3.16 eV. Of that relaxation, 0.46 eV is the correction for the cell's size, mostly for the ions' polarisation beyond it. The motion and its forces are only those within the cell. By the forces that set off that motion, the phonons' mean energy is 58 meV, and so the Huang–Rhys factor is 20. That makes the band 0.60 eV wide at half its height in the cold, and 0.67 eV at 300 K. The two states' parabolas cross 2.2 eV up, which is the classical barrier to capture without light. Any error in HSE06's gap passes into these energies. Stiff modes rule the phonons' mean energy, so the Huang–Rhys factor is a lower bound. The electron is taken from its band's edge, though by this method it first traps itself in this crystal, by 1.41 eV, which would lower the zero-phonon line by as much. In our tests in GaN, this method's emission peaks were 0.15 to 0.9 eV too low.", "At a charge of +2 and 0 at least one starting structure didn't settle, or rearranged the whole cell, and is left out.", "These further numbers aren't settled. A state at a charge of −1 isn't counted, since a carrier might trap itself more deeply. If it is counted, then by r²SCAN's own states, at +2, +1, 0, −1 and −2, the metastable (−1/−2) lies 2.61 eV below the conduction-band bottom. At a charge of −1 the search for a trapped hole found one that is bound by 3.22 eV, but only 24% of it lies on its leading atom. The distortion that traps the hole costs 1.81 eV, so that its light would peak at 0.47 eV.", "These numbers aren't settled, and are only for information. With the Fermi level at the valence-band top, the formation energy came out at 7.69 eV at a charge of +2.", "Only the nearest neighbours are listed, so longer bonds may be left out. HSE06 often makes so wide a gap too narrow, by a few tenths of an eV or, in the widest, by over 2 eV, so levels may lie further from one edge or both than is given, and one just inside the true gap may be missed. The edges' error also passes into the formation energies of charged states, and of those with a shallow or localised carrier.", "The remaining notes are on the crystal's structure and ground state.", "Another structure of this formula, one from the Materials Project in space group P2_1/c, lies 7 meV per atom below the crystal."]}, "run_times": {"this_property": ["Our DFT code, r²SCAN single point (12 atoms, 48 k-points): 6 s on 4 vCPUs (Intel Xeon 6975P-C).", "Our DFT code, HSE06 single point with band energies (12 atoms, 24 k-points, bands at 3 k-points): 42 s on 16 vCPUs (Intel Xeon).", "Our DFT code, r²SCAN single point with band energies (12 atoms, 84 k-points, bands at 4 k-points): 10 s on 4 vCPUs (Intel Xeon 6975P-C).", "Our DFT code, r²SCAN DFPT Γ-point phonons, permittivity and Born charges with their ground state (12 atoms, 48 k-points, further k-points of its own for the field's response): 40 s on 4 vCPUs (AMD EPYC 9R45).", "pydefect, finite-size charge corrections, 23 runs: 2 to 3 s each on 4 vCPUs, summing to 48 s.", "Its runs, timed or not, include those on the perfect crystal, and any on an element, but not those behind its hull of competing phases."]}}